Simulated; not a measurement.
{"formula": "AgSbO(SeO3)2", "space_group": "Cmcm", "property": "one free layer's structure and bands, and the energy to peel it off the crystal", "method": {"name": "r²SCAN+rVV10, with HSE06 for the gap that is marked so", "program": "dft", "known_error": "In our tests its exfoliation energies lay within the wide scatter of measurements for three crystals and 35% under the one measurement for a fourth, the gaps of 11 monolayers were on average a fifth narrower than tunnelling spectra give on a substrate (which itself narrows them), and the ionisation energies of three dichalcogenides were within 0.15 eV of the usual values on a substrate, so that with the narrow gaps their affinities came out 0.4 to 0.6 eV too large, while wide-gap BN's ionisation energy was 1.5 eV too small. Those tests were all without HSE06."}, "notes": ["Energies are for each Å² that the layer has in the crystal.", "Here k is in the reciprocal vectors of the layer's cell.", "The layer's other figures leave out spin–orbit coupling.", "The shortest contact between the crystal's layers is Se–O.", "The layer was relaxed with about 14 Å of vacuum between its images, keeping its symmetry, and wasn't tested for distortions or unstable vibrations. Its cell is converged to about 0.3% by its stress, with any steps made between relaxations in fixed cells.", "The space group and the ground state are the bulk crystal's, as are the sizes of the errors in the later notes, though their warnings about the method hold for the layer too.", "The remaining notes are on the crystal's structure and ground state.", "r²SCAN+rVV10 puts Cu's and Ag's filled d levels too high, so such a compound's gap is typically 0.8 to 1.5 eV too narrow, and can close."], "caution": "Some of these results are doubtful; see the notes after them.", "values": {"exfoliation_energy_meV_per_Å2": 37.7, "exfoliation_energy_meV_per_atom": 96, "layer_band_gap_eV": 2.29, "layer_gap_is_direct": false, "layer_least_direct_gap_eV": 2.41, "layer_valence_top_at": "Γ", "layer_conduction_bottom_at": "a point near k = (0.43, 0.06)", "layer_band_gap_hse06_eV": 3.42, "layer_band_gap_with_spin_orbit_eV": 2.25, "layer_ionisation_energy_eV": 5.13, "layer_electron_affinity_eV": 2.84, "layer_magnetic_order": "none", "layer_thickness_between_outermost_nuclei_Å": 4.52, "layer_strain_when_freed_percent": {"least": -4.3, "greatest": -0.8}, "layer_spacing_in_the_crystal_Å": 5.36, "shortest_contact_between_layers_Å": 2.79}, "structure": {"free_layer": {"layer_group_in_its_standard_setting": "pmam", "cell": {"a": 7.089, "b": 7.469, "gamma": 90.0}, "columns": ["element", "x", "y", "height_Å"], "atoms": [["Ag", 0.0, 0.0, 0.0], ["Ag", 0.5, 0.0, 0.0], ["Sb", 0.0, 0.5, 0.0], ["Sb", 0.5, 0.5, 0.0], ["Se", 0.25, 0.2329, -2.26], ["Se", 0.75, 0.7671, -2.26], ["Se", 0.25, 0.2329, 2.26], ["Se", 0.75, 0.7671, 2.26], ["O", 0.25, 0.0254, -1.722], ["O", 0.75, 0.9746, -1.722], ["O", 0.0543, 0.3173, -1.412], ["O", 0.4457, 0.3173, -1.412], ["O", 0.5543, 0.6827, -1.412], ["O", 0.9457, 0.6827, -1.412], ["O", 0.25, 0.5979, 0.0], ["O", 0.75, 0.4021, 0.0], ["O", 0.0543, 0.3173, 1.412], ["O", 0.4457, 0.3173, 1.412], ["O", 0.5543, 0.6827, 1.412], ["O", 0.9457, 0.6827, 1.412], ["O", 0.25, 0.0254, 1.722], ["O", 0.75, 0.9746, 1.722]], "relaxed_in": "r²SCAN+rVV10"}, "bulk_crystal": {"cell": {"a": 10.713, "b": 7.802, "c": 7.149}, "sites": [["Ag", "4a", 0, 0, 0], ["Sb", "4b", 0, 0.5, 0], ["Se", "8g", 0.2122, 0.2418, 0.25], ["O", "4c", 0, 0.5945, 0.25], ["O", "8g", 0.1516, 0.046, 0.25], ["O", "16h", 0.1305, 0.3252, 0.056]], "relaxed_in": "r²SCAN+rVV10", "starting_structure": "a guess, made by putting other elements into another crystal's structure, and relaxing or resizing it with learned potentials"}}, "ground_state": {"method": "r²SCAN+rVV10", "program": "dft", "energy_above_hull_meV_per_atom": 0, "magnetic_order": "none"}, "notes_on_the_results": {"notes": ["Where the edges lie is less sure than the gap, since other valleys may come close.", "In HSE06, by the DFT code, at the same positions and without spin–orbit coupling, the layer's gap is 3.42 eV, indirect by 0.13 eV. The crystal's gap in HSE06 is 3.27 eV.", "In the DFT code's r²SCAN+rVV10, the layer's gap is 2.25 eV with spin–orbit coupling and 2.29 eV without."]}, "run_times": {"this_property": ["r²SCAN+rVV10 single point, 8 runs (22 atoms): from 24 s (8 k-points, cell with vacuum) to 38 s (60 k-points) on 4 vCPUs (AMD EPYC), summing to 4.0 min.", "r²SCAN+rVV10 single point, 2 runs (22 atoms, 60 k-points): 9 to 11 s each on 16 vCPUs (AMD EPYC).", "r²SCAN+rVV10 relaxation in a fixed cell, 6 runs (22 atoms, 12 k-points, cell with vacuum): from 13 s (5 steps) to 24 s (7 steps) on 16 vCPUs (AMD EPYC), summing to 1.7 min.", "r²SCAN+rVV10 single point with band energies, 8 runs (22 atoms, 12 k-points, cell with vacuum): from 13 s (bands at 10 k-points) to 22 s (bands at 34 k-points) on 16 vCPUs (AMD EPYC), summing to 2.2 min.", "HSE06 single point with band energies (22 atoms, 8 k-points, bands at 5 k-points, cell with vacuum): 48 s on 32 vCPUs (AMD EPYC).", "HSE06 single point with band energies (22 atoms, 48 k-points, bands at 2 k-points): 44 s on 16 vCPUs (AMD EPYC).", "r²SCAN+rVV10+SOC single point with band energies (22 atoms, 8 k-points, bands at 14 k-points, cell with vacuum): 87 s on 16 vCPUs (AMD EPYC).", "Together these used 2.4 vCPU-hours."]}}